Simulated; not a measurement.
{"property": "adsorption energy", "adsorbate": "F2", "adsorbate_name": "fluorine", "adsorbate_formula": "F2", "surface": "a free monolayer of WS₂", "series": ["Adsorption of fluorinating gases on a free monolayer of WS₂, changing the gas", "Adsorption of F2 on layered materials, changing the material"], "definition": "The energy of the slab with one adsorbate, less those of the relaxed clean slab and the free adsorbate, so that a negative one means binding. It has no zero-point, thermal or spin–orbit term.", "method": "Plane-wave PAW DFT, with a dipole correction and Gaussian smearing of 0.01 eV, extrapolated to none. r²SCAN+rVV10 relaxed the slabs at a cutoff of 570 eV with a shifted 2×2 mesh. rev-vdW-DF2, RPBE-D3, HSE06-D3 and ωB97M-V are self-consistent single points on those structures, at 510 eV (570 for ωB97M-V). D3 is the dftd3 library's, with zero damping for RPBE and Becke–Johnson damping for HSE06. The free adsorbate is in a box, at Γ. The DFT code's cutoffs are the middle of a smooth edge, and its single points have its search for lower electronic states. The slab's runs have no spin, and that with the adsorbate was tested for a magnetic state.", "slab": "The sheet has the bulk crystal's lattice, and one atom is held so that it can't drift. Its cell has 32 S and 16 W, and one adsorbate on one side, which is 0.72 per nm².", "search": "The learned potential PET-MAD with D3 proposed poses from 80 starts and 24 further moves, and a second search proposed other sites for a product. DFT took a few steps in 10 trials, and went on to relax 5. The search was for the whole molecule, and didn't look for its reactions, whose products may lie much lower. Whichever whole structure was lowest was relaxed further, with a tolerance of 0.005 eV/Å, and 1 that then reacted was dropped, with any similar ones. Starts were put in contact, so a barrier may lie between the gas and a structure here.", "known_errors": "Against 9 measured energies of hydrocarbons, N₂ and CO on graphite or graphene, r²SCAN+rVV10 passed our check. It missed them by 0.01 eV on average (3% of their mean), and changes between like cases by 0.02 eV (7%). The other methods' errors in the energies were 6% in rev-vdW-DF2 and 6% in RPBE-D3. None of those adsorbates split or took the slab's atoms, so this case counts as unchecked. In 76 adsorptions of molecules on silicon and, less often, its oxide and nitride, mostly weak ones, the mean differences from our values corrected to CCSD(T) were 8% (0.05 eV) for r²SCAN+rVV10, 10% for rev-vdW-DF2, 12% for ωB97M-V, 15% for RPBE-D3 and 17% for HSE06-D3. In 70 random cases, two searches that were at least as thorough as this one differed by over 0.05 eV in five (by up to 1.2 eV, or about 50%), and in a sixth only one of them found a minimum with the molecule whole. So a lower structure is missed in a few per cent or more. In 25 cases, 1.3 to 2 times the area moved the energy by 0.02 eV on average (1%), and 0.19 at most. In 27 cases on nine crystalline faces, a slab half as thick again moved it by 0.01 eV on average (1%) and 0.08 at most, but on rutile TiO₂(110) the thickness moved it by up to 0.3 eV (12%).", "outcome": "Each start reacted when DFT relaxed it, or ended in or near a structure that reacted when it was relaxed further, so there is no value for the whole adsorbate. The rest is for the lowest product of those starts or of the same at other sites, which needn't be the lowest that there is.", "energy_of_that_product_eV": {"r²SCAN+rVV10": -1.78, "rev-vdW-DF2": -1.66, "RPBE-D3": -1.33, "HSE06-D3": -1.53, "ωB97M-V": -1.43}, "agreement": "The 5 functionals agree on the sign. They span 0.45 eV, or 25% of r²SCAN+rVV10's value.", "in_r²SCAN+rVV10": {"geometry": {"about": "A bond here is a distance within 0.4 Å of the sum of two covalent radii, or 0.3 Å with H.", "binding": "It is split into 2 × F (bonded to the surface's S). Within the adsorbate 1 F–F bond opened.", "bonds_to_the_surface": {"adsorbate F to surface S (which had bonds to 3 W)": {"ang": [1.67, 1.74], "bond_index_ICOBI": [0.54, 0.45]}}, "height_of_its_lowest_F_over_the_outermost_S_ang": 1.34, "largest_move_in_the_slab_but_for_H_ang": {"W": 0.13}, "shortest_distance_to_its_periodic_images_ang": 10.87}, "rVV10's_term_within_the_whole_eV": -0.16, "bader_charges_e": {"net_on_the_adsorbate's_atoms": -1.24, "at_its_closest_bonds_before_and_after": {"adsorbate F": [0.0, -0.63], "surface S (which had bonds to 3 W)": [-0.73, 0.38]}}, "dipole_of_the_free_adsorbate_debye": 0.0, "shift_of_the_vacuum_level_on_adsorption_eV": 0.25, "structure": {"about": "In Å, from the slab's nearest atom, with z along the outward normal.", "cell_ang": [[12.682, 0.0, 0.0], [-6.341, 10.983, 0.0], [0.0, 0.0, 20.0]], "adsorbate": ["F -0.85 0.47 1.36", "F 1.01 -0.57 1.30"], "nearest_atoms_of_the_slab": ["S 0.00 0.00 0.00", "S 3.23 0.01 -0.04", "S 1.60 -2.79 -0.04", "S -3.23 0.02 -0.06", "S -1.63 2.78 -0.05", "W -1.63 0.94 -1.60", "W 1.60 0.93 -1.54", "W -0.01 -1.85 -1.54", "S -1.62 -2.75 -0.01", "S 1.57 2.78 -0.01", "W 3.16 -1.82 -1.60"]}}, "orbital_levels_from_the_vacuum_eV": {"about": "A thin slab's edges differ from a thick crystal's, and may be those of either face. An empty level within 1.2 eV of the vacuum is left out.", "r²SCAN+rVV10": {"clean_slab_over_the_whole_zone": {"highest_filled": -5.95, "lowest_empty": -3.98}, "free_adsorbate": {"highest_filled": -9.88, "lowest_empty": -5.14}, "clean_slab_on_the_mesh": {"highest_filled": -6.01, "lowest_empty": -3.9}, "with_the_adsorbate_on_the_mesh": {"highest_filled": -6.23, "lowest_empty": -4.53, "shares_of_those_on_the_adsorbate": [0.01, 0.16]}}, "HSE06": {"clean_slab_over_the_whole_zone": {"highest_filled": -6.12, "lowest_empty": -3.79}, "free_adsorbate": {"highest_filled": -11.32, "lowest_empty": -4.13}, "clean_slab_on_the_mesh": {"highest_filled": -6.19, "lowest_empty": -3.69}, "with_the_adsorbate_on_the_mesh": {"highest_filled": -6.43, "lowest_empty": -4.26, "shares_of_those_on_the_adsorbate": [0.01, 0.14]}}}, "runs_below": "They are those on the slab with its adsorbate, and any that ran out of memory. The references' had like inputs, and are left out with their warnings. The first steps were stopped after six on purpose, which the DFT code can call a failure.", "run_times": ["search for poses with the learned potential PET-MAD-S 1.6.0 and D3 (50 atoms): 219 s on 16 vCPUs (Intel Xeon).", "r²SCAN+rVV10 first steps from several poses in the DFT code, 3 runs (50 atoms): 154 to 632 s each on 8 vCPUs (AMD EPYC, Intel Xeon).", "r²SCAN+rVV10 relaxation, 6 runs (50 atoms): 84 to 563 s each on 8 vCPUs (AMD EPYC, Intel Xeon).", "relaxations with a learned potential, and not DFT (50 atoms): 12 s on one shared H100.", "r²SCAN+rVV10 forces at displaced structures, for vibrations, in the DFT code (50 atoms): 566 s on 8 vCPUs (Intel Xeon).", "r²SCAN+rVV10 single point, 3 runs (50 atoms): 250 to 1,127 s each on 8 vCPUs (AMD EPYC, Intel Xeon).", "rev-vdW-DF2 and RPBE single points (50 atoms): 135 s on 8 vCPUs (Intel Xeon).", "HSE06 single point (50 atoms): 1,000 s on 8 vCPUs (Intel Xeon).", "ωB97M-V single point (50 atoms): 3,241 s on 8 vCPUs (Intel Xeon)."]}